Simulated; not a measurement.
{"title": "Selective deposition: a molecule's loss from a full layer of HexSH [hexanethiol] on bare W(110), by H₂ [hydrogen]", "notation": "A star marks what is bound to the surface. Where an atom or a bond is called the face's, it may be the layer's.", "scope": "Only a few sorts of loss were searched, and “the by-product” is whatever leaves the layer. The co-reactant has to react within the layer. Any that splits elsewhere on the metal and diffuses in is left out. No other isomer of what leaves was searched.", "series": [{"series": "Selective deposition: a molecule's loss from a layer of HexSH [hexanethiol] on each surface, by H₂ [hydrogen]", "what_changes": "the surface"}, {"series": "Selective deposition: a molecule's loss from a layer of each inhibitor on bare W(110), by H₂ [hydrogen]", "what_changes": "the inhibitor"}, {"series": "Selective deposition: a molecule's loss from a layer of HexSH [hexanethiol] on bare W(110), by each co-reactant", "what_changes": "the co-reactant"}], "method": {"slab": "The slab was cut from the bulk crystal, with 4 atomic layers. The lowest 2 are held at the bulk's places. Its pattern was then repeated in a wider cell. It carries a layer of C₆H₁₃S from HexSH, held by S–W bonds (HexSH → C₆H₁₃S* + ½ H₂), with 9 in the cell, or 6.1 per nm². Learned potentials proposed that packing, and it's full by our own criterion. For each sort of loss up to three molecules were tried, from the half that the potential finds better held (or the nearest pairs, for a disulfide), and the easiest is given. A weaker one may go sooner, and the last ones later. For this record DFT relaxed all but the 42 held atoms of the slab's 264 (W₈₄C₅₄H₁₁₇S₉), in a periodic cell of 12.94 by 12.94 Å at 118° (1.48 nm²) that is 32.5 Å high.", "dft": "Plane-wave PAW DFT, with a cutoff of 510 eV (around which the plane waves fade out), a 2×2 mesh of k-points shifted from Γ by 0.5 and 0.5 of a step, Gaussian smearing of 0.2 eV and a dipole correction. Each gas is one molecule in a box, at the same cutoff. Structures were converged on r²SCAN+rVV10's own forces, to 0.03 eV/Å unless a doubt says otherwise, by our optimiser, in which a learned potential only chooses the next point. Each energy is then a single point with a search for lower electronic states, magnetic ones included. The values in optB88-vdW, rev-vdW-DF2 and RPBE are such single points on r²SCAN+rVV10's structures, and not those methods' own minima or saddles. RPBE has no dispersion term, so can put a state that dispersion binds, as it does a large adsorbed molecule, far too high.", "search_for_poses": "The bound state is the lowest unreacted one that the searches for reactions met, so only places near the reacting sites were tried.", "search_for_reactions": "The sorts of reaction were chosen by rule, from the molecule's groups and the face's sites. Each was searched with the potential PET-MAD (PET-MAD-S 1.6, learned from r²SCAN without spin), with D3(BJ) added, from many docked starts at a few sites of each kind, by climbing from half-made bonds and by driving them. DFT followed the likeliest paths of the likeliest sorts, going by their tops and by how firmly their products are held. A product is its own path's, where one was joined, and a lower one may lie at another site. No barrier was searched for between the gas, the bound state and a path's own start. A lower path, or another reaction altogether, may exist.", "warnings": "The optimiser's points go through the program's interface for dynamics, which can warn of a trajectory's energy whenever the search jumps to an unrelated structure. A real change of electronic state at a given structure shows against its single point, and is then listed as a doubt.", "states": "All of these are r²SCAN+rVV10's, unless a key names another method. An atom's number is its place in the cell, and a bonded neighbour is any atom within about 1.3 times the sum of the covalent radii, which at a saddle can be a mere contact. Where a molecule has no bound empty level, its LUMO is a state of its box. The dipole is the whole cell's, and is positive where its positive end is on top. Positions are those of the molecule and the atoms that hold it, with the vacuum along +z."}, "known_errors": ["This method's transition states missed our check against measurements: r²SCAN+rVV10 put 18 of 19, mostly of small molecules on silicon and metals, lower against the gas than experiments do, and was off by 0.38 eV on average (76% of their mean size, or 3.7 decades in a rate at 250 °C), and rev-vdW-DF2 by 0.30 eV (59%). A second check judged r²SCAN+rVV10's mean errors by pass marks that we fixed beforehand. Its measurements are mostly of small molecules, and its desorptions mostly of weakly bound ones, near 200 K. The 55 free-energy barriers to desorption from metals were 22% off, mostly too high, which passes, but is no better than guessing one value for all (rev-vdW-DF2 was 30% off, mostly too low, and misses). Without Au and Ag r²SCAN+rVV10's error is 32%, which would miss. The 31 on bare oxides and graphite were 18% off, which passes (rev-vdW-DF2 was 29% off, and misses). The 20 prefactors of desorption were 1.5 decades off, mostly too high, which only just passes, but is no better than guessing one value for all. The 16 free-energy barriers to a first reaction on metals were 26% off, mostly too low, which misses (rev-vdW-DF2 was 26% off, mostly too low, and misses). The 14 free-energy barriers to a layer's decomposition on metals were 51% off, mostly too high, which misses, and is no better than guessing one value for all (rev-vdW-DF2 was 50% off, and misses). The worst was four times too high, in a perfect layer that left its fragments no free site, and 3 more layers gave no value. The 10 chances that a precursor reacts at a collision were 4.2 decades off, too high in 8, which misses, and is no better than guessing one value for all (rev-vdW-DF2 was 4.0 decades off, too high in 8, and misses). About half of those references are our estimates from the dose that saturates a face, whereas the calculation is for its best site. The 12 chances that H₂ or CH₄ reacts at a collision with a metal were 1.6 decades off, too high in 12, which passes (rev-vdW-DF2 was 1.0 decades off, too high in 10, and passes). The 43 full layers' densities were 27% off, which misses. On metals the outcome was right for 42 of 43 molecules that react on heating, and 18 of 27 that leave whole, which misses. Another 5 of its slowest cases hadn't ended. No rate was checked for a precursor of Mo, Ru or Hf, on a native oxide, or for any precursor on a layer.", "Outside the rates, energies are electronic ones, extrapolated to no smearing, with no zero-point, thermal or entropy terms and no spin–orbit coupling. They hold for this slab and coverage, and the slab's size wasn't varied for this case.", "The layer is one small, perfect patch, and its neighbours' rearranging adds noise to every energy. A molecule beside a gap, a step or an earlier loss may go much sooner. One that has made further bonds to the face or to its neighbours, which this layer leaves out, may go much later.", "These are calculated steps on ideal slabs, and no forecast of whether or where a film grows, even where the methods agree. A rule that we built on such steps called 22 of 50 published cases of selective deposition rightly (44%), where always saying “no selectivity” gets 25."], "doubts": ["Some of these results are doubtful; see the notes after them."], "reactions": [{"sort": "the group's replacement by the co-reactant", "equation": "C₆H₁₃S* + H₂ → HexSH + H*", "reacting_bonds": {"where_the_product's_search_began": "at a W atom bonded to two S and ten W, for the first molecule that was tried", "bonds_to_form": ["H266–S111"], "bonds_to_break": ["H265–H266"], "pairs_that_the_search_drew_together": ["H265–W64"], "bonds_free_to_break_or_stay": ["S111–W64", "S111–W68", "S111–W84"]}, "outcome": "No path for this step was found, so the barrier is unknown. The search ended thus: “The search hadn't ended after 540 DFT calculations.” The product is the lowest that a separate search with the potential found, relaxed by DFT.", "doubts": ["Some of these results are doubtful; see the notes after them."], "reference": "Its energies count from another form of the surface, 0.16 eV below the prepared one in r²SCAN+rVV10.", "values": [{"quantity": "reaction energy with the by-product in the gas, from the reactants apart", "eV": {"optB88-vdW": 2.25, "rev-vdW-DF2": 1.95, "RPBE": -0.88}}], "states": [{"state": "the surface after the step", "is": "a minimum", "lengths_Å": {"H265–W64": 1.96}, "bonded_neighbours_Å": {"W64": "H265 1.96, S131 2.40, 10 W at 2.70 to 3.22", "W68": "10 W at 2.64 to 3.16", "W84": "H265 1.90, 10 W at 2.67 to 3.16", "H265": "W84 1.90, W64 1.96"}, "bader_charges_e": {"W64": 0.32, "W68": 0.11, "W84": 0.2, "H265": -0.48}, "work_function_eV": 2.72, "dipole_e_Å": 1.91, "other_bonds_since_the_reactants": "W84–H265 formed, and W76–S171 parted"}, {"state": "the leaving gas", "is": "a molecule of C₆H₁₄S", "lengths_Å": {"H266–S111": 1.34}, "bonded_neighbours_Å": {"S111": "H266 1.34, C110 1.82", "H266": "S111 1.34"}, "bader_charges_e": {"S111": 0.0, "H266": -0.06}, "homo_lumo_gap_eV": {"r²SCAN+rVV10": 5.35}}], "positions_Å": {"the surface after the step": "W64 2.37 3.79 12.70; W68 5.01 2.20 12.59; W84 2.52 1.10 12.64; H265 3.22 2.42 13.81"}, "notes_on_the_results": {"doubts": ["The search met a form of the surface 0.16 eV below the one that it began from, and energies count from the lower. A state that doesn't share that form may be too high by about as much."]}}], "rates": {"about": "Rates are by transition-state theory, from each named method's energies on r²SCAN+rVV10's structures, with a value for each temperature. The spread is the range of the methods' logarithms. rev-vdW-DF2 and optB88-vdW are close kin, so their agreement shows little. Gases are ideal, with their translation, rigid rotation, symmetry number and spin. Calculated vibrations are r²SCAN+rVV10's harmonic ones, of the whole molecule and of the surface's light atoms that it engages. A small imaginary one counts as real, and any under 50 cm⁻¹ is raised to that. Every site is taken to cover 0.2 nm², to match the calculated one, to ignore its neighbours and to trap each molecule that strikes it while it's empty. Desorption follows from that by detailed balance. “At once” marks a constant over kT/h, about 10¹³ s⁻¹, where this theory fails and no spread is given. A reaction's rate is how fast an unreacted site is converted for good, if that were its only reaction. A layer's group that leaves as a molecule counts as lost only once it's in the gas. The rate includes the wait for a molecule, so it can't exceed the collisions, and methods that all reach that limit may still differ on the barrier. Tunnelling, other conformers and a weakly bound molecule's free gliding are left out, so the spread isn't the whole error. These are single steps on an ideal face, and not rates of growth.", "celsius": [150, 250, 350, 450], "gas_pressure_Pa": 10, "log10_collisions_with_a_site_per_second": [5.3, 5.2, 5.2, 5.1], "reactions": [{"equation": "C₆H₁₃S* + H₂ → HexSH + H*", "note": "No path was found, so it has no rate."}]}, "notes_on_the_results": {"doubts": ["The layer is crowded, in that its weakest molecule gains 0.6 eV less than a lone one in r²SCAN+rVV10. Any one molecule's loss can relieve that, so a fast loss may only thin the layer.", "No bound state of the whole molecule was found."]}, "run_times": ["r²SCAN+rVV10 relaxation, with the learned potential PET-MAD choosing the steps, 6 runs (245 to 266 atoms): 233 to 2,668 s each on 16 vCPUs (AMD EPYC, Intel Xeon).", "r²SCAN+rVV10 single point, with a search for lower electronic states, 7 runs (245 to 266 atoms): 1,412 to 4,668 s each on 16 vCPUs (AMD EPYC, Intel Xeon).", "r²SCAN+rVV10 relaxation of a molecule in the DFT code, with the learned potential PET-MAD choosing the steps, 2 runs (2 to 21 atoms): 15 to 40 s each on 8 vCPUs (AMD EPYC, Intel Xeon).", "r²SCAN+rVV10 single point of a molecule in the DFT code, with a search for lower electronic states, 2 runs (2 to 21 atoms): 15 to 50 s each on 8 vCPUs (AMD EPYC, Intel Xeon).", "search for the step's paths with the learned potential PET-MAD and D3(BJ) (266 atoms): 7,953 s on 32 vCPUs (AMD EPYC).", "r²SCAN+rVV10 search for saddles and their ends in the DFT code, with the learned potential PET-MAD choosing the steps (266 atoms): 44,660 s on 16 vCPUs (AMD EPYC).", "search for the lowest product with the learned potential PET-MAD and D3(BJ) (266 atoms): 1,063 s on 32 vCPUs (AMD EPYC).", "r²SCAN+rVV10 search near a path's top in the DFT code, with the learned potential PET-MAD choosing the steps (266 atoms): 952 s on 16 vCPUs (AMD EPYC).", "rev-vdW-DF2 single point, with a search for lower electronic states, 3 runs (245 to 266 atoms): 843 to 1,106 s each on 16 vCPUs (AMD EPYC).", "optB88-vdW single point, with a search for lower electronic states, 3 runs (245 to 266 atoms): 933 to 2,265 s each on 16 vCPUs (AMD EPYC, Intel Xeon).", "RPBE single point, with a search for lower electronic states, 3 runs (245 to 266 atoms): 899 to 2,074 s each on 16 vCPUs (AMD EPYC, Intel Xeon).", "anneals by molecular dynamics, and relaxations with a learned potential, and not DFT (245 atoms): 63 s on one shared H100.", "rev-vdW-DF2 single point of a molecule in the DFT code, with a search for lower electronic states, 2 runs (2 to 21 atoms): 9 to 71 s each on 8 vCPUs (AMD EPYC, Intel Xeon).", "optB88-vdW single point of a molecule in the DFT code, with a search for lower electronic states, 2 runs (2 to 21 atoms): 10 to 47 s each on 8 vCPUs (AMD EPYC, Intel Xeon).", "RPBE single point of a molecule in the DFT code, with a search for lower electronic states, 2 runs (2 to 21 atoms): 5 to 28 s each on 8 vCPUs (AMD EPYC, Intel Xeon).", "r²SCAN+rVV10 force constants by finite differences in the DFT code, 3 runs (245 to 264 atoms): 1,095 to 4,480 s each on 16 vCPUs (Intel Xeon).", "r²SCAN+rVV10 force constants by finite differences in the DFT code, 2 runs (2 to 21 atoms): 29 to 1,255 s each on 8 vCPUs (AMD EPYC, Intel Xeon)."]}